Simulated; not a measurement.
{"formula": "SrHf2Pt2", "space_group": "I4/mmm", "property": "Bader charges", "method": {"name": "r²SCAN, with Bader's analysis of the density", "program": "our DFT code", "known_error": "In our tests on over 100 crystals, our DFT code's and VASP's mean charges of an element differed by 0.01 e in the median, and by about 0.3 e at most, in perchlorates, where our DFT code's match a calculation with all the electrons."}, "notes": ["A Bader charge is not an oxidation state: in a salt it's usually smaller, and in an alloy it also counts how the atoms share the space.", "Our own script averages the atoms' charges, and gives any maximum of the density on a bond between two like atoms of a non-metal or metalloid to those atoms.", "Electrons between the atoms, as in an electride, count as an atom's unless the density has a maximum there.", "The values leave out spin–orbit coupling."], "structure": {"cell": {"a": 4.627, "c": 10.923}, "sites": [["Sr", "2a", 0, 0, 0], ["Hf", "4d", 0, 0.5, 0.25], ["Pt", "4e", 0, 0, 0.3752]], "relaxed_in": "r²SCAN", "starting_structure": "a calculated one from the Alexandria database"}, "values": {"mean_charges_e": {"Sr": 1.35, "Hf": 1.5, "Pt": -2.18}, "mean_basin_volumes_Å3": {"Sr": 19.2, "Hf": 16.3, "Pt": 32.5}}, "ground_state": {"method": "r²SCAN", "program": "our DFT code", "energy_above_hull_meV_per_atom": 67, "magnetic_order": "none"}, "run_times": {"this_property": ["Our DFT code, r²SCAN single point with Bader charges (5 atoms, 864 k-points): 12 s on 4 vCPUs (AMD EPYC)."]}}